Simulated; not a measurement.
{"formula": "Mg2In", "space_group": "Pnma", "property": "plasma frequency and Fermi velocity", "method": {"name": "r²SCAN", "program": "The DFT code and BoltzTraP2 26.3.1", "known_error": "In our tests on 28 metals, its plasma frequencies missed the measured ones by 13% in the median and were mostly too high, most of all in the magnets Fe and FeSn, at 1.7 and 2.6 times the measured."}, "notes": ["BoltzTraP2 interpolated the bands from 2370 irreducible k-points. The sums over the Fermi surface are at 300 K, without spin–orbit coupling. The plasma frequency is Drude's, unscreened. All electrons are taken to have one mean free path λ, which isn't calculated. Correlations that make electrons heavier are left out."], "values": {"plasma_frequency_eV": 6.56, "rms_fermi_velocity_1e5_m_per_s": 10.1, "resistivity_times_mean_free_path_1e-16_ohm_m2": 12.3, "lowest_plasma_frequency_eV": 6.31, "highest_plasma_frequency_eV": 7.0, "resistivity_times_mean_free_path_along_best_axis_1e-16_ohm_m2": 10.8, "resistivity_times_mean_free_path_along_worst_axis_1e-16_ohm_m2": 13.4}, "structure": {"cell": {"a": 6.333, "b": 4.557, "c": 9.349}, "sites": [["Mg", "4c", 0.0918, 0.25, 0.2353], ["Mg", "4c", 0.1454, 0.25, 0.5742], ["In", "4c", 0.1578, 0.25, 0.9036]], "relaxed_in": "r²SCAN", "starting_structure": "a calculated one from the Alexandria database"}, "ground_state": {"method": "r²SCAN", "program": "dft", "energy_above_hull_meV_per_atom": 11, "magnetic_order": "none"}, "notes_on_the_results": {"notes": ["The plasma frequency is 7.00 eV along b, 6.34 along c and 6.31 along a, with a root mean square of 6.56. On their own k-mesh, these sums have 0.36 states per eV and atom at the Fermi level.", "The resistivity times λ is 10.8 × 10⁻¹⁶ Ω m² along b, 13.0 along a and 13.4 along c, with a harmonic mean of 12.3.", "The remaining notes are on the crystal's structure and ground state.", "The crystal lies 11 meV per atom above another structure of this formula, one from the Materials Project in space group P-62m."]}, "run_times": {"this_property": ["r²SCAN single point with band energies, 10 runs (12 atoms, 180 k-points): from 10 s (bands at 64 k-points) to 52 s (bands at 1,185 k-points) on 16 vCPUs, summing to 4.2 min.", "BoltzTraP2, band interpolation and Boltzmann transport, 5 runs (12 atoms): from 16 s (10 bands, 64 irreducible k-points) to 41 s (12 bands, 2,370 irreducible k-points) on 4 vCPUs (AMD EPYC), summing to 2.3 min.", "Together these used 77 vCPU-minutes."]}}